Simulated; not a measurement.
{"formula": "KCuPu2Te4", "space_group": "Cmcm", "property": "orbital make-up of the electronic states", "method": {"name": "r²SCAN+rVV10, with Löwdin's projections of the states", "program": "our DFT code", "known_error": "In our tests on 61 crystals, our DFT code and VASP agreed within 0.05 eV on a centre and 1 point on a share nine times in ten, but another choice of orbitals often changes a share by 10 to 60% of itself, and typically moves a centre by 0.1 eV, or by 0.3 for an early metal's d and 0.7 for a metal's p."}, "notes": ["Our DFT code projects the states on free atoms' orbitals, made orthogonal by Löwdin's method, and our own script averages over energy, so counts and shares are approximate.", "A shell's centre is the mean energy of the middle 80% of its filled states, over all its element's atoms, and its marks are the means around their 10% and 90% points. Its count includes its share of the bonds, so a formally empty shell has one too.", "Energies are from the valence-band top, and states are counted down to −12 eV, or −17 for K 3p, Pu 6d, Te 5s and Te 5p. A shell may have gaps between its marks, so its centre is a mean and needn't be a level. Weight in a distant band can pull a mark far out, and the centre too.", "In reality the 5f states of Pu are much changed by spin–orbit coupling and by correlation, which are left out, so their figures are only a rough guide.", "The shares of the highest filled and the lowest empty state are means over any states that are degenerate with them. Those within 0.3 eV can differ, since a flatter band nearby can outweigh that state.", "The rest of the states lies in shells that aren't named, such as most elements' outer s, or in no orbital, as between the atoms. Most metals' empty p shells aren't projected on, so their neighbours' counts and shares take in part of that weight.", "The d shell of Pu is wide enough to take in part of the neighbours' states, so its weight in the filled states can be too high.", "These states are calculated without spin–orbit coupling, which would split Te 5p.", "The remaining notes are on the crystal's structure and ground state.", "A partly filled 5f shell has several states in r²SCAN, and a calculation can end in one that is up to 0.1 eV per atom above the lowest, with another gap and another ranking of the magnetic orders.", "r²SCAN+rVV10 can choose the wrong magnetic order, or give one to a crystal that really has none."], "caution": "The crystal's structure or ground state is in some doubt; see the notes after the results.", "structure": {"cell": {"a": 4.406, "b": 15.311, "c": 15.277}, "sites": [["K", "4c", 0, 0.1116, 0.25], ["Cu", "4c", 0, 0.8433, 0.25], ["Pu", "8f", 0, 0.3658, 0.0625], ["Te", "4a", 0, 0, 0], ["Te", "4c", 0, 0.4384, 0.25], ["Te", "8f", 0, 0.2659, 0.6174]], "relaxed_in": "r²SCAN+rVV10", "starting_structure": "a calculated one from the Alexandria database"}, "values": {"filled_shells": {"K 3p": {"electrons_per_atom": 6.0, "centre_eV": -14.26, "lower_mark_eV": -14.3, "upper_mark_eV": -14.2}, "Cu 3d": {"electrons_per_atom": 9.8, "centre_eV": -2.27, "lower_mark_eV": -3.3, "upper_mark_eV": -1.1}, "Pu 6d": {"electrons_per_atom": 2.2, "centre_eV": null, "lower_mark_eV": null, "upper_mark_eV": -1.3}, "Pu 5f": {"electrons_per_atom": 5.4, "centre_eV": -0.97, "lower_mark_eV": -1.9, "upper_mark_eV": -0.4}, "Te 5s": {"electrons_per_atom": 1.6, "centre_eV": -10.89, "lower_mark_eV": -11.3, "upper_mark_eV": -9.6}, "Te 5p": {"electrons_per_atom": 4.5, "centre_eV": -2.48, "lower_mark_eV": -4.0, "upper_mark_eV": -0.9}}, "shares_within_0.3_eV_of_the_valence_band_top_percent": {"Pu 5f": 43, "Te 5p": 40, "Cu 3d": 11, "Pu 6d": 4, "Te 5s": 1, "the rest": 2}, "shares_within_0.3_eV_of_the_conduction_band_bottom_percent": {"Pu 5f": 85, "Te 5p": 8, "Pu 6d": 5, "Cu 3d": 1, "the rest": 1}, "shares_of_the_highest_filled_state_percent": {"Te 5p": 50, "Pu 5f": 36, "Cu 3d": 10, "Pu 6d": 2, "the rest": 2}, "shares_of_the_lowest_empty_state_percent": {"Pu 5f": 91, "Te 5p": 3, "Pu 6d": 3, "Cu 3d": 1, "the rest": 1}}, "ground_state": {"method": "r²SCAN+rVV10", "program": "our DFT code", "energy_above_hull_meV_per_atom": 9, "magnetic_order": "antiferromagnetic", "kind_of_order_is_decided_in_this_method": false}, "notes_on_the_results": {"notes": ["Part of Pu 6d lies far down, among the s bands, which pull its lower mark down to −10.9 eV, and can pull its centre too, which comes out at −3.80 eV, so neither is given as a value.", "The highest energy at which K 3p holds most of the states is −14.22 eV, and the next band begins 2.40 eV above that.", "The remaining notes are on the crystal's structure and ground state.", "The ground state's moments on plutonium are the spins alone, without the orbital moments that spin–orbit coupling brings. The real moments on plutonium, and their order, may be quite different, or they may vanish.", "The magnetic order is undecided, since the lowest states are too close to rank with confidence.", "In r²SCAN+rVV10, a gap as narrow as this crystal's is often half the real one, or less."]}, "run_times": {"this_property": ["Our DFT code, r²SCAN+rVV10 single point with density of states (16 atoms, 147 k-points, 676-point k-mesh for the density of states, spin-polarised): 16 min on 16 vCPUs (Intel Xeon)."]}}